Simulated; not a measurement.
{"material": "amorphous SiO₂/largely crystalline HfO₂ with an oxide layer of 50% Al and 50% Ce, at 10.9×10¹⁴ cations/cm²", "family": "thinner and thicker dipole layers between amorphous silica and largely crystalline hafnia", "design": {"dopant": "Al", "codopant": "Ce", "share": 50, "cations": 12}, "added_cations_1e14_per_cm2": {"Al": 5.44, "Ce": 5.44}, "method": "Learned potentials made this structure. NEP89 quenched the two films, and PET-MAD relaxed them, and then, with every mass set to 25 u, melted the middle of the stack at 5000 K, held it at 3200 K for 4.5 ps, cooled it to 1400 K in 9 ps and then to 100 K, and relaxed it. r²SCAN at 500 eV (PAW, Γ point, dipole correction) then relaxed it for up to 12 steps, towards 0.12 eV/Å. Atoms tagged 0 stayed where the potentials put them, and those tagged 2 moved as one body. The undoped stacks' and crystalline oxides' values were calculated beforehand in the DFT code, with the same PAW files. A threshold shift is the vacuum step of a blank, which is the same stack with a layer of HfO₂, less this stack's. The blank's layer has as many cations as this one. What HSE06 adds to the blank is taken from a blank with eight. No cell was tested for whether bonds still join the silica to the hafnia.", "check_against_measurements": "At this dose the method failed its check. With La, Al and Y, mean shifts from the blank were 0.37 V off, where predicting no shift gives 0.29, though the three came out in the measured order. From the stack with no layer, which wasn't the check's zero, they were 0.20 V off. The measured values were interpolated or scaled from other doses, and the other elements and quantities are unchecked at this one. Measured with Al alone, in other stacks: +40 mV for each 10¹⁴/cm² (Suarez-Segovia et al., IEEE Electron Device Letters), and +0.12 V for 0.56 nm of its oxide (Zheng et al., IEEE Transactions on Electron Devices, 2022). No measured shift was compared for Ce.", "limits": "There is no silicon channel, gate metal or fixed charge, and the layer was put at the interface by hand. The potentials have no explicit long-range electrostatics. PET-MAD's energies favour large dipoles more than r²SCAN's do, so it probably exaggerates differences between layers. The slab's free faces can set its gap. The melt's height is fixed by an assumed volume for each oxide, which the added thickness mostly repeats.", "note": "This is one small glass. Its step scatters from glass to glass by 0.6 to 1.2 V, depending on the layer, so only the mean of many is a prediction. A state's shares are as the DFT code divides it among the atoms, and another division would give other shares.", "zero_of_the_shifts": "The blank only adds HfO₂ to HfO₂, which should shift nothing, yet its vacuum step lies 0.41 ± 0.05 V from that of the stack with no layer, for an unknown cause. So the zero of these shifts is unsure by about that much, and those from the blank were mostly more negative than the measured ones.", "threshold_shift_of_all_cells_V": {"mean": -0.475, "standard_error": 0.065, "cells": 122, "mean_from_the_stack_with_no_layer": -0.058}, "r2SCAN": {"vacuum_step_hafnia_less_silica_eV": -2.034, "slab_gap_eV": 0.971, "highest_filled_state_shares": {"O": 0.8, "Si": 0.02, "Hf": 0.0, "Ce": 0.18, "Al": 0.0}, "lowest_empty_state_shares": {"O": 0.04, "Si": 0.0, "Hf": 0.0, "Ce": 0.96, "Al": 0.0}, "threshold_shift_V": 0.307, "largest_force_left_eV_per_angstrom": 0.105, "dopants": {"Al": {"effective_coordination_number": 3.91, "oxygen_bond_angstrom": 1.769, "share_of_its_oxygens_on_Si": 0.29, "share_of_its_oxygens_on_Hf": 0.43}, "Ce": {"effective_coordination_number": 4.17, "oxygen_bond_angstrom": 2.168, "share_of_its_oxygens_on_Si": 0.24, "share_of_its_oxygens_on_Hf": 0.56}}, "Si_O_Si_bridges": 42, "oxygens_on_one_Si": 12, "O_O_bonds": 0}, "structure_from_the_learned_potentials": {"cell_angstrom": [10.5, 10.5, 30.0], "elements": "O O O Si O Si Si Si Si O O O Si O O Si O O Si O Si O O Si O Si O Si O Si O O O O O Si O O Si O Si O O O O O O Si O O O O O O O Si O Si Si Si Si O Si O O O O O Si O O O O Hf O Hf Hf O O O O O O O O O Hf Hf O O O Hf O Hf O O O O Hf O Hf O O O Hf O Hf Hf O O O O Hf Hf Hf O Hf Hf O Hf O O O Hf Hf Hf O O O Hf O Hf O O O O O O O O Hf O O O O O O Ce O Ce Al O O O O Ce Ce O Al O O O O Ce O Al O Ce O Al O O O Al O O Al", "tags": "101001111001011111000011000010001111110101010010000100011110101101010100221221221222211121211122222122112111212212211112111122121221112121111222111111111111111111111111111111111", "positions_angstrom": [[3.062, 5.302, 10.047], [8.64, 5.703, 7.447], [2.17, 9.754, 8.917], [5.654, 4.928, 6.637], [6.681, 10.021, 8.746], [6.025, 0.955, 9.031], [1.613, 2.53, 13.658], [4.017, 5.781, 11.277], [1.729, 4.873, 9.18], [6.353, 4.644, 8.083], [8.553, 8.902, 7.328], [0.626, 2.292, 14.996], [1.719, 0.686, 8.428], [5.721, 2.417, 13.27], [0.6, 6.271, 12.114], [5.306, 3.325, 12.06], [4.576, 0.658, 9.671], [1.964, 10.457, 14.803], [2.967, 1.622, 5.858], [2.766, 3.223, 5.547], [8.082, 9.222, 8.826], [2.188, 3.916, 7.916], [1.936, 7.767, 10.334], [0.915, 0.757, 15.701], [8.873, 7.211, 5.299], [7.969, 4.474, 8.293], [9.904, 9.843, 5.287], [2.728, 4.519, 6.501], [10.053, 4.862, 15.072], [0.227, 0.651, 5.828], [0.451, 7.987, 6.669], [4.494, 1.259, 5.365], [8.394, 4.73, 9.808], [9.144, 9.976, 9.759], [0.765, 4.214, 10.304], [2.92, 8.397, 9.21], [1.998, 1.534, 9.825], [7.309, 7.863, 9.502], [8.563, 2.838, 5.905], [1.044, 1.36, 12.676], [8.208, 5.837, 5.876], [7.104, 1.721, 9.957], [2.876, 1.287, 7.453], [6.741, 3.864, 11.497], [8.455, 3.114, 7.519], [5.592, 3.574, 5.771], [3.112, 2.51, 14.209], [9.53, 8.482, 6.115], [0.432, 0.506, 7.444], [6.58, 5.996, 5.828], [1.726, 0.815, 5.166], [3.25, 6.858, 12.262], [4.114, 5.325, 6.762], [0.811, 6.047, 8.455], [7.326, 1.817, 5.49], [1.76, 7.467, 11.898], [4.523, 4.735, 12.403], [3.447, 1.228, 10.675], [5.873, 7.92, 10.295], [1.43, 6.865, 7.203], [7.98, 4.874, 11.383], [1.761, 5.754, 6.052], [0.422, 4.646, 11.827], [1.352, 3.954, 12.927], [8.563, 4.352, 5.22], [5.414, 6.373, 10.69], [5.712, 1.647, 7.604], [4.491, 8.419, 9.556], [5.797, 2.002, 6.033], [4.149, 2.641, 11.124], [2.737, 7.598, 7.833], [9.898, 2.016, 5.524], [8.034, 3.02, 23.02], [9.507, 10.019, 24.405], [9.325, 1.066, 20.575], [9.509, 3.019, 24.405], [1.67, 8.269, 23.302], [6.655, 8.286, 21.161], [0.303, 4.767, 24.773], [2.783, 6.519, 23.017], [7.336, 0.421, 16.832], [5.504, 6.521, 22.823], [8.362, 1.27, 24.833], [3.111, 4.769, 24.831], [8.032, 6.522, 23.021], [4.131, 8.253, 20.977], [5.408, 3.078, 20.754], [2.791, 8.343, 19.405], [0.302, 8.27, 24.776], [9.002, 9.6, 18.457], [5.503, 10.019, 22.824], [5.32, 9.909, 20.779], [6.186, 3.284, 18.835], [10.491, 6.588, 20.684], [0.257, 3.018, 22.817], [5.551, 1.269, 24.78], [2.785, 3.019, 23.017], [8.363, 8.271, 24.834], [4.257, 3.018, 24.407], [3.607, 2.546, 20.1], [6.92, 1.27, 23.309], [3.11, 1.27, 24.83], [3.795, 10.292, 19.54], [8.05, 8.321, 14.487], [6.922, 4.77, 23.307], [6.466, 9.87, 19.152], [5.123, 6.469, 20.753], [0.141, 9.974, 20.661], [0.254, 10.018, 22.818], [6.739, 4.658, 21.107], [0.255, 6.52, 22.818], [8.364, 4.772, 24.832], [8.564, 9.233, 16.275], [6.918, 8.271, 23.31], [1.672, 4.768, 23.302], [4.194, 4.706, 21.099], [7.836, 4.782, 19.184], [2.474, 1.294, 18.891], [1.32, 4.863, 21.119], [4.254, 10.019, 24.408], [3.327, 4.034, 17.832], [0.661, 5.186, 17.524], [3.468, 6.385, 19.493], [7.753, 8.171, 19.344], [1.671, 1.27, 23.301], [9.508, 6.52, 24.405], [9.339, 8.294, 20.77], [5.552, 4.769, 24.777], [1.392, 9.974, 19.106], [4.255, 6.518, 24.407], [5.506, 3.018, 22.823], [10.379, 2.928, 20.665], [6.523, 6.461, 19.299], [7.212, 5.642, 14.661], [3.11, 8.269, 24.829], [1.433, 8.272, 21.204], [0.302, 1.27, 24.773], [6.365, 1.266, 21.078], [9.047, 2.998, 18.959], [1.329, 1.238, 21.131], [2.748, 4.471, 19.629], [2.782, 10.02, 23.018], [8.031, 10.02, 23.021], [5.55, 8.269, 24.782], [7.018, 8.126, 17.293], [3.215, 0.173, 11.863], [4.921, 0.44, 15.135], [6.134, 7.406, 13.501], [4.188, 8.222, 17.786], [9.283, 6.463, 14.241], [10.434, 6.769, 17.698], [9.876, 7.608, 16.299], [9.365, 4.206, 12.082], [9.062, 6.535, 18.852], [8.122, 4.418, 17.101], [7.903, 1.072, 18.794], [10.341, 3.54, 16.87], [7.874, 6.282, 12.163], [6.72, 4.634, 16.003], [8.423, 0.472, 12.65], [5.627, 3.167, 15.888], [6.028, 8.617, 11.763], [1.378, 1.34, 17.148], [5.119, 10.166, 16.922], [9.351, 4.803, 20.658], [4.847, 3.309, 17.489], [9.977, 0.055, 15.842], [8.909, 1.238, 11.109], [1.316, 8.71, 12.773], [1.938, 10.341, 13.02], [5.553, 5.455, 17.007], [1.179, 3.006, 19.17], [5.259, 7.856, 15.316], [5.46, 7.178, 16.986], [4.22, 1.557, 17.651], [1.018, 7.254, 18.983], [4.766, 2.122, 14.654]]}, "structure_after_r2SCAN": {"cell_angstrom": [10.5, 10.5, 30.0], "elements": "O O O Si O Si Si Si Si O O O Si O O Si O O Si O Si O O Si O Si O Si O Si O O O O O Si O O Si O Si O O O O O O Si O O O O O O O Si O Si Si Si Si O Si O O O O O Si O O O O Hf O Hf Hf O O O O O O O O O Hf Hf O O O Hf O Hf O O O O Hf O Hf O O O Hf O Hf Hf O O O O Hf Hf Hf O Hf Hf O Hf O O O Hf Hf Hf O O O Hf O Hf O O O O O O O O Hf O O O O O O Ce O Ce Al O O O O Ce Ce O Al O O O O Ce O Al O Ce O Al O O O Al O O Al", "tags": "101001111001011111000011000010001111110101010010000100011110101101010100221221221222211121211122222122112111212212211112111122121221112121111222111111111111111111111111111111111", "positions_angstrom": [[2.967, 5.229, 10.076], [8.64, 5.703, 7.447], [2.16, 9.763, 8.951], [5.654, 4.928, 6.637], [6.681, 10.021, 8.746], [6.016, 0.956, 9.034], [1.268, 2.37, 13.598], [3.943, 5.743, 11.241], [1.657, 4.83, 9.166], [6.353, 4.644, 8.083], [8.553, 8.902, 7.328], [0.198, 2.038, 14.855], [1.719, 0.686, 8.428], [5.528, 2.397, 13.285], [0.575, 6.198, 12.029], [5.204, 3.312, 12.051], [4.565, 0.661, 9.693], [1.617, 10.272, 14.724], [2.967, 1.622, 5.858], [2.766, 3.223, 5.547], [8.082, 9.222, 8.826], [2.188, 3.916, 7.916], [1.945, 7.716, 10.292], [0.442, 0.483, 15.536], [8.873, 7.211, 5.299], [7.969, 4.474, 8.293], [9.904, 9.843, 5.287], [2.728, 4.519, 6.501], [9.578, 4.533, 15.199], [0.227, 0.651, 5.828], [0.451, 7.987, 6.669], [4.494, 1.259, 5.365], [8.338, 4.741, 9.821], [9.144, 9.924, 9.782], [0.657, 4.151, 10.265], [2.916, 8.4, 9.194], [1.97, 1.55, 9.811], [7.284, 7.866, 9.528], [8.563, 2.838, 5.905], [0.787, 1.221, 12.546], [8.208, 5.837, 5.876], [7.072, 1.712, 9.983], [2.876, 1.287, 7.453], [6.642, 3.81, 11.492], [8.455, 3.114, 7.519], [5.592, 3.574, 5.771], [2.762, 2.291, 14.143], [9.53, 8.482, 6.115], [0.432, 0.506, 7.444], [6.58, 5.996, 5.828], [1.726, 0.815, 5.166], [3.201, 6.832, 12.249], [4.114, 5.325, 6.762], [0.811, 6.047, 8.455], [7.326, 1.817, 5.49], [1.696, 7.407, 11.836], [4.459, 4.743, 12.408], [3.401, 1.228, 10.657], [5.833, 7.896, 10.278], [1.43, 6.865, 7.203], [7.85, 4.84, 11.361], [1.761, 5.754, 6.052], [0.301, 4.603, 11.779], [1.097, 3.834, 12.934], [8.563, 4.352, 5.22], [5.323, 6.345, 10.635], [5.712, 1.647, 7.604], [4.485, 8.443, 9.533], [5.797, 2.002, 6.033], [4.058, 2.663, 11.103], [2.737, 7.598, 7.833], [9.898, 2.016, 5.524], [7.271, 2.624, 22.868], [8.745, 9.623, 24.252], [8.583, 0.704, 20.499], [8.747, 2.623, 24.252], [0.908, 7.873, 23.149], [5.932, 7.867, 21.015], [-0.459, 4.371, 24.62], [2.021, 6.123, 22.865], [6.814, 0.071, 16.744], [4.742, 6.125, 22.671], [7.6, 0.874, 24.681], [2.349, 4.373, 24.679], [7.269, 6.126, 22.869], [3.423, 7.834, 20.844], [4.636, 2.718, 20.619], [2.1, 7.985, 19.287], [-0.46, 7.874, 24.623], [8.411, 9.288, 18.488], [4.741, 9.623, 22.671], [4.613, 9.504, 20.64], [5.51, 2.857, 18.72], [9.786, 6.181, 20.556], [-0.506, 2.622, 22.664], [4.789, 0.873, 24.628], [2.023, 2.623, 22.864], [7.6, 7.875, 24.681], [3.495, 2.622, 24.255], [2.868, 2.199, 19.925], [6.158, 0.874, 23.156], [2.348, 0.874, 24.678], [3.023, 9.936, 19.581], [7.525, 8.047, 14.509], [6.16, 4.374, 23.155], [5.79, 9.487, 19.031], [4.406, 6.074, 20.573], [-0.624, 9.556, 20.449], [-0.508, 9.622, 22.666], [5.972, 4.298, 20.952], [-0.508, 6.124, 22.666], [7.601, 4.376, 24.68], [8.089, 8.969, 16.26], [6.156, 7.874, 23.158], [0.91, 4.371, 23.149], [3.425, 4.346, 20.872], [7.142, 4.414, 19.057], [1.772, 0.879, 18.811], [0.596, 4.456, 20.948], [3.492, 9.623, 24.256], [2.745, 3.6, 17.648], [0.093, 4.754, 17.707], [2.768, 6.031, 19.256], [7.078, 7.801, 19.241], [0.909, 0.874, 23.148], [8.745, 6.124, 24.252], [8.613, 7.871, 20.691], [4.79, 4.372, 24.625], [0.677, 9.591, 18.918], [3.493, 6.122, 24.255], [4.744, 2.622, 22.67], [9.676, 2.536, 20.526], [5.818, 6.101, 19.104], [6.75, 5.352, 14.566], [2.347, 7.873, 24.677], [0.712, 7.915, 21.06], [-0.46, 0.874, 24.62], [5.621, 0.888, 20.924], [8.356, 2.599, 18.824], [0.596, 0.834, 20.95], [1.991, 4.134, 19.351], [2.02, 9.623, 22.865], [7.269, 9.624, 22.868], [4.788, 7.873, 24.63], [6.49, 7.813, 17.188], [3.129, 0.204, 11.87], [4.552, 0.165, 14.795], [5.687, 7.275, 13.454], [3.62, 7.973, 17.704], [8.77, 6.142, 14.252], [9.795, 6.323, 17.628], [9.345, 7.26, 16.26], [9.233, 4.246, 12.104], [8.387, 6.148, 18.743], [7.502, 4.098, 17.015], [7.13, 0.737, 18.787], [9.752, 3.137, 16.811], [7.667, 6.22, 12.182], [6.127, 4.34, 15.893], [8.27, 0.413, 12.747], [5.118, 2.805, 15.86], [5.906, 8.536, 11.785], [0.787, 1.043, 17.019], [4.54, 9.784, 16.563], [8.608, 4.403, 20.537], [4.205, 2.744, 17.378], [9.535, -0.291, 15.668], [8.841, 1.117, 11.2], [1.233, 8.658, 12.665], [1.797, 10.28, 12.932], [4.933, 5.232, 16.74], [0.46, 2.58, 19.006], [4.705, 7.725, 15.268], [4.902, 6.913, 16.925], [3.605, 1.041, 17.524], [0.306, 6.941, 18.892], [4.42, 1.882, 14.477]]}, "run_times": ["melt and quench of 2 cells with the learned potential PET-MAD, 64 runs (177 atoms): 2,208 to 4,843 s each on 4 vCPUs (AMD EPYC, Intel Xeon).", "r²SCAN relaxation, 127 runs (177 atoms): 506 to 12,526 s each on 16 vCPUs (AMD EPYC, Intel Xeon).", "HSE06 single point, 4 runs (177 atoms): 598 to 713 s each on 16 vCPUs (AMD EPYC).", "r²SCAN relaxation, with no result as it passed its time limit: 21,604 s on 16 vCPUs (AMD EPYC)."]}